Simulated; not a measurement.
{"formula": "La4N2Se3", "space_group": "C2/m", "property": "dielectric response", "method": {"name": "r²SCAN perturbation theory for the field, and r²SCAN+rVV10 finite displacements for the vibrations, at 0 K", "program": "dft", "known_error": "In our tests against measurements, in r²SCAN, electronic permittivities of main-group and closed-shell compounds were typically 4% too high (65 crystals), and static ones from 20 to 40 were 16% off (20, mostly measured at room temperature)."}, "notes": ["In our tests on crystals that have gaps under 1.5 eV and no Pb or Bi, the electronic permittivity was up to 40% off.", "The indices and the reflectance, at normal incidence, hold well below the gap and above the vibrations, and the polarisability is by Clausius and Mossotti's relation. A single permittivity is a mean over directions, and the single index and the reflectance follow from the mean electronic permittivity. The principal indices are listed lowest first, and the birefringence is their spread.", "Tensors have x along a and y in the plane of a and b, and a Born tensor is that of the atom at its site's listed position, with a row for each direction of the field. An element's sites are numbered in the structure's order.", "The listed frequencies are harmonic, at Γ and transverse, with each degenerate set given once. Stability away from Γ wasn't calculated.", "The remaining notes are on the crystal's structure and ground state.", "The gap in r²SCAN+rVV10 is typically 20 to 30% too narrow, by our tests."], "caution": "The crystal's structure or ground state is in some doubt; see the notes after the results.", "structure": {"cell": {"a": 13.732, "b": 4.157, "c": 9.704, "beta": 124.32}, "sites": [["La", "4i", 0.1131, 0, 0.3967], ["La", "4i", 0.3086, 0, 0.8698], ["N", "4i", 0.3084, 0, 0.6423], ["Se", "2a", 0, 0, 0], ["Se", "4i", 0.384, 0, 0.2664]], "relaxed_in": "r²SCAN+rVV10", "starting_structure": "a guess, made by putting other elements into another crystal's structure, and relaxing or resizing it with learned potentials"}, "values": {"static_permittivity": 21.5, "electronic_permittivity": 6.79, "ionic_permittivity": 14.8, "refractive_index": 2.61, "principal_refractive_indices": [2.552, 2.625, 2.637], "birefringence": 0.086, "reflectance_below_the_gap": 0.198, "electronic_polarisability_Å3_per_formula_unit": 36.0, "static_permittivity_tensor": [[16.9, 0, -3.3], [0, 24.0, 0], [-3.3, 0, 23.7]], "electronic_permittivity_tensor": [[6.56, 0, 0.14], [0, 6.89, 0], [0.14, 0, 6.91]], "born_charges_e": [{"site": "La1", "mean": 4.1, "tensor": [[3.52, 0, 0.51], [0, 4.57, 0], [0.54, 0, 4.21]]}, {"site": "La2", "mean": 3.85, "tensor": [[3.93, 0, -0.39], [0, 3.62, 0], [-0.36, 0, 4.01]]}, {"site": "N", "mean": -3.95, "tensor": [[-3.4, 0, 0.55], [0, -3.88, 0], [0.52, 0, -4.58]]}, {"site": "Se1", "mean": -2.59, "tensor": [[-2.59, 0, -0.73], [0, -2.67, 0], [-0.82, 0, -2.52]]}, {"site": "Se2", "mean": -2.71, "tensor": [[-2.76, 0, -0.3], [0, -2.98, 0], [-0.29, 0, -2.38]]}], "infrared_active_frequencies_cm-1": [62, 72, 94, 114, 123, 148, 161, 166, 181, 285, 439, 485], "permittivity_that_each_adds": [3.99, 1.66, 0.75, 0.57, 1.31, 1.13, 0.72, 0.47, 0.47, 2.03, 0.75, 0.9], "other_optical_frequencies_cm-1": [68, 71, 97, 102, 116, 129, 134, 170, 192, 350, 352, 571], "highest_polar_longitudinal_frequency_cm-1": 587}, "ground_state": {"method": "r²SCAN+rVV10", "program": "dft", "energy_above_hull_meV_per_atom": 20, "magnetic_order": "none"}, "notes_on_the_results": {"notes": ["Of the 14.8 that the ions add to the mean permittivity, 3.99 comes from the vibration at 62 cm⁻¹ (kinetic energy 77% Se and 22% La), 2.03 from that at 285 cm⁻¹ (96% N) and 1.66 from that at 72 cm⁻¹ (82% La and 17% Se). The polar vibrations' mean frequency, weighted by what each adds and taken over inverse squares, is 93 cm⁻¹.", "The lowest optical vibration's kinetic energy is 77% Se and 22% La, and the highest one's 96% N.", "The structure's symmetry forbids piezoelectricity.", "The remaining notes are on the crystal's structure and ground state.", "The crystal lies 20 meV per atom above another structure of this formula, one built by analogy with a form of Ce₄N₂Se₃, in space group Pnma.", "Another structure of this formula, one from the Materials Project in space group C2/c, lies 18 meV per atom below the crystal."]}, "run_times": {"this_property": ["r²SCAN+rVV10 finite-difference Γ-point phonons with their ground state (9 atoms, 81 k-points): 43 s on 16 vCPUs (AMD EPYC).", "r²SCAN DFPT permittivity and Born charges with their ground state (9 atoms, 81 k-points, further k-points of its own for the field's response): 42 s on 16 vCPUs (Intel Xeon).", "Together these used 23 vCPU-minutes."]}}